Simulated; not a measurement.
{"material": "amorphous Si₅₂Y₁₉Ti₁₅Al₁₄ oxide", "family": "silicate glasses and oxynitrides", "design": {"base": "Si", "second": "Y", "second_percent": 19, "third": "Ti", "third_percent": 15, "fourth": "Al", "fourth_percent": 14, "nitrogen": 0}, "nominal_atomic_percent": {"Al": 4.94, "O": 64.73, "Si": 18.34, "Ti": 5.29, "Y": 6.7}, "method": "One cell of this glass, which learned potentials quenched from the melt and DFT then relaxed. One cell's values scatter about the glass's. Springs kept the hot anions from pairing. So fast a quench leaves more disorder than a real glass has, and the composition may really crystallise or unmix. VASP then calculated the cells in r²SCAN+rVV10 at one k-point, without spin. A cell counts as relaxed if no force is over 0.15 eV/Å. A learned potential proposes how the ions follow a strain or a field, and directions in which it slides are pinned. That can leave one cell's modulus a fifth too high. The moduli are Voigt's averages, an upper bound. Neighbours are counted within 1.32 times the cation's usual distance to its three nearest anions, and their means are over the cations. The mean bond length averages each kind of bond's median. The formation energy is from the elements' crystals and molecules, whose runs had their own cutoff and k-meshes, with no correction. The electrons' responses are plain r²SCAN's. The spectrum is of independent electrons on a finer mesh, with the empty bands raised by HSE06's shift. Tauc's line is fitted where α is 30,000 to 200,000 per cm, and no gap is given where it ends well below the cells' lowest transitions. The index is at 633 nm, from ε∞ in a finite field, with that spectrum's dispersion.", "check_against_measurements": {"summary": "Against measurements on dense films and bulk glasses of oxides and oxynitrides, this method's mean error, and its root-mean-square error in a change, were: density 1% low and 5% (45 cases); Young's modulus 18% low and 21% (29 cases); index 1% high and 3% (34 cases); dielectric constant κ 3% low and 37% (76 cases); Tauc gap 13% low and 23% (31 cases, and 1 with no value). Over amorphous materials of all sorts, they were 1% high and 2% for 50 bond lengths, and 1% high and 13% for 53 coordination numbers. No formation energy or thermal conductivity was compared.", "properties": {"density": {"bar": "met", "least_change_taken_as_resolved": "12%"}, "Young's modulus": {"bar": "missed, with an error in a change of 21% (23% among films), against a bar of 11% and 64% for predicting no change", "least_change_taken_as_resolved": "26%"}, "refractive index": {"bar": "missed, with an error in a change of 4.1% among films, against a bar of 3.5% and 19% for predicting no change", "least_change_taken_as_resolved": "7%"}, "dielectric constant κ": {"bar": "missed, with an error in a change of 37% (45% among films), against a bar of 15% and 90% for predicting no change", "least_change_taken_as_resolved": "45%"}, "Tauc gap": {"bar": "missed, with an error in a change of 23%, against a bar of 9% and 39% for predicting no change", "least_change_taken_as_resolved": "26%"}, "mean bond length": {"bar": "missed, with an error in a change of 2.7% among films, against a bar of 2% and 22% for predicting no change", "least_change_taken_as_resolved": "4%"}, "mean coordination number": {"bar": "missed, with an error in a change of 13% (15% among films), against a bar of 10% and 69% for predicting no change", "least_change_taken_as_resolved": "17%"}}}, "atoms_in_the_cell": {"Al": 5, "O": 66, "Si": 19, "Ti": 5, "Y": 7}, "density_g_per_cm3": 3.24, "youngs_modulus_gpa": 93.608, "mean_coordination": 4.75, "mean_bond_length_angstrom": 1.881, "formation_energy_ev_per_atom": -3.191, "static_dielectric_constant": 8.372, "refractive_index": 1.729, "tauc_gap_ev": 4.479, "bulk_modulus_gpa": 67.149, "shear_modulus_gpa": 36.921, "electronic_dielectric_constant": 2.922, "hse06_gap_between_levels_at_gamma_ev": 4.425, "failures": [], "structure_from_the_learned_potential": {"cubic_cell_side_angstrom": 10.992, "positions_angstrom": {"Al": [[2.192, 9.292, 9.383], [10.743, 3.555, 9.288], [4.992, 10.817, 1.936], [7.755, 2.625, 9.728], [2.717, 8.447, 3.191]], "O": [[1.951, 9.366, 7.601], [6.136, 5.429, 4.274], [2.777, 3.342, 0.824], [7.578, 7.494, 2.959], [6.285, 8.994, 9.882], [8.69, 4.951, 1.72], [2.008, 4.118, 7.474], [5.246, 0.106, 0.236], [8.575, 9.037, 8.851], [9.043, 3.891, 9.648], [7.222, 6.638, 9.369], [0.942, 10.474, 9.835], [8.361, 1.39, 3.492], [5.739, 6.965, 0.887], [8.106, 7.987, 0.465], [6.764, 4.563, 7.458], [4.139, 4.525, 2.916], [4.169, 10.574, 5.659], [0.865, 2.272, 9.703], [3.053, 6.999, 2.339], [10.154, 8.271, 6.229], [10.714, 0.475, 3.016], [7.336, 0.341, 5.705], [2.595, 8.461, 4.969], [10.462, 3.681, 7.528], [5.602, 2.165, 6.998], [10.32, 1.059, 0.335], [0.594, 10.249, 5.065], [8.055, 2.461, 0.668], [4.053, 9.636, 3.135], [5.822, 6.795, 6.562], [5.88, 0.156, 3.611], [5.572, 0.142, 8.632], [1.722, 0.941, 6.391], [4.71, 5.462, 8.756], [6.628, 3.444, 2.639], [9.841, 9.024, 3.324], [6.208, 9.347, 1.904], [10.248, 10.924, 7.333], [10.406, 3.127, 3.252], [10.909, 5.86, 6.588], [6.125, 8.797, 4.765], [5.149, 2.723, 4.524], [5.989, 2.621, 9.571], [0.786, 4.978, 9.794], [0.234, 6.812, 0.665], [1.948, 2.412, 3.171], [10.256, 1.574, 5.341], [1.294, 4.906, 2.6], [1.357, 9.354, 2.642], [8.214, 0.85, 9.876], [8.427, 6.452, 5.789], [10.056, 6.842, 9.197], [1.865, 0.934, 0.818], [7.594, 3.114, 5.434], [10.532, 6.46, 4.096], [4.029, 1.265, 2.195], [1.126, 3.855, 5.155], [4.354, 4.585, 6.288], [6.575, 4.481, 0.199], [3.782, 5.479, 0.057], [7.993, 2.278, 7.893], [3.79, 9.463, 9.807], [1.389, 7.718, 9.483], [8.267, 10.785, 1.403], [3.605, 2.131, 8.491]], "Si": [[0.401, 6.564, 10.118], [6.823, 7.92, 1.558], [0.775, 0.906, 10.63], [7.0, 3.046, 6.903], [5.027, 9.953, 4.434], [5.2, 10.166, 9.962], [0.178, 0.518, 6.137], [9.932, 1.679, 3.753], [2.708, 1.995, 1.735], [8.73, 0.909, 0.431], [5.285, 5.415, 7.244], [7.57, 3.909, 1.387], [0.144, 9.955, 3.443], [5.481, 4.053, 3.636], [10.064, 6.842, 5.534], [5.15, 1.734, 8.559], [0.655, 4.385, 6.654], [0.938, 3.651, 3.51], [7.649, 8.143, 9.855]], "Ti": [[2.423, 9.9, 5.967], [2.965, 5.31, 1.816], [5.547, 5.786, 10.516], [6.759, 6.926, 4.987], [6.849, 1.639, 4.569]], "Y": [[3.334, 2.71, 6.175], [8.773, 5.517, 8.078], [7.895, 9.969, 3.311], [8.05, 0.022, 7.796], [2.846, 3.941, 9.637], [9.745, 6.77, 2.169], [10.692, 8.809, 8.168]]}}, "structure_relaxed_by_dft": {"cubic_cell_side_angstrom": 10.985, "positions_angstrom": {"Al": [[2.186, 9.277, 9.384], [10.738, 3.543, 9.287], [5.002, 10.817, 1.931], [7.761, 2.608, 9.703], [2.726, 8.449, 3.194]], "O": [[1.957, 9.356, 7.602], [6.14, 5.422, 4.273], [2.773, 3.351, 0.823], [7.565, 7.487, 2.973], [6.263, 8.968, 9.882], [8.667, 4.942, 1.72], [2.013, 4.109, 7.469], [5.276, 0.12, 0.233], [8.557, 9.029, 8.84], [9.037, 3.874, 9.65], [7.213, 6.624, 9.364], [0.935, 10.458, 9.838], [8.361, 1.406, 3.466], [5.738, 6.943, 0.902], [8.096, 7.984, 0.47], [6.756, 4.569, 7.444], [4.145, 4.536, 2.892], [4.166, 10.596, 5.663], [0.869, 2.261, 9.701], [3.083, 7.015, 2.329], [10.141, 8.269, 6.223], [10.705, 0.461, 3.01], [7.349, 0.357, 5.675], [2.611, 8.446, 4.973], [10.456, 3.674, 7.529], [5.6, 2.166, 6.99], [10.309, 1.057, 0.344], [0.606, 10.241, 5.062], [8.039, 2.454, 0.66], [4.05, 9.647, 3.139], [5.802, 6.811, 6.55], [5.878, 0.169, 3.605], [5.569, 0.133, 8.616], [1.729, 0.94, 6.388], [4.703, 5.459, 8.745], [6.622, 3.423, 2.649], [9.831, 9.0, 3.342], [6.196, 9.34, 1.911], [10.242, 10.914, 7.324], [10.414, 3.128, 3.228], [10.899, 5.862, 6.599], [6.128, 8.81, 4.77], [5.138, 2.724, 4.523], [5.998, 2.616, 9.557], [0.781, 4.968, 9.781], [0.244, 6.775, 0.687], [1.964, 2.416, 3.181], [10.259, 1.576, 5.323], [1.314, 4.913, 2.605], [1.358, 9.334, 2.64], [8.217, 0.838, 9.859], [8.408, 6.448, 5.797], [10.036, 6.845, 9.217], [1.864, 0.933, 0.831], [7.582, 3.124, 5.411], [10.513, 6.422, 4.102], [4.045, 1.279, 2.183], [1.118, 3.86, 5.153], [4.352, 4.582, 6.267], [6.534, 4.47, 0.214], [3.756, 5.499, 0.039], [7.994, 2.278, 7.873], [3.776, 9.473, 9.828], [1.386, 7.706, 9.49], [8.255, 10.767, 1.403], [3.602, 2.121, 8.484]], "Si": [[0.397, 6.551, 10.122], [6.815, 7.913, 1.567], [0.774, 0.899, 10.633], [6.995, 3.051, 6.886], [5.026, 9.966, 4.439], [5.199, 10.16, 9.956], [0.184, 0.523, 6.132], [9.933, 1.682, 3.733], [2.714, 2.003, 1.738], [8.716, 0.9, 0.431], [5.276, 5.422, 7.228], [7.549, 3.894, 1.381], [0.144, 9.935, 3.447], [5.471, 4.056, 3.636], [10.044, 6.833, 5.538], [5.148, 1.727, 8.55], [0.655, 4.387, 6.655], [0.949, 3.657, 3.512], [7.637, 8.13, 9.85]], "Ti": [[2.435, 9.888, 5.97], [2.963, 5.33, 1.8], [5.523, 5.782, 10.51], [6.752, 6.932, 4.981], [6.849, 1.658, 4.531]], "Y": [[3.331, 2.702, 6.168], [8.767, 5.509, 8.089], [7.896, 9.964, 3.321], [8.039, 0.014, 7.773], [2.846, 3.93, 9.625], [9.731, 6.759, 2.178], [10.681, 8.805, 8.171]]}}, "run_times": ["melt and quench on the learned potential PET-MAD-S 1.6 (with VASP's single points, to correct its pressure), 6 runs (97 to 102 atoms): 8,826 to 9,874 s each on 4 vCPUs (AMD EPYC).", "r²SCAN+rVV10 relaxation in VASP, 6 runs (97 to 102 atoms): 362 to 1,295 s each on 16 vCPUs (AMD EPYC, Intel Xeon).", "r²SCAN response to a field in VASP, 4 runs (99 to 102 atoms): 1,465 to 2,212 s each on 16 vCPUs (AMD EPYC).", "r²SCAN response to a field in VASP (again, by damped steps, as the Born charges had missed their sum rule), 2 runs (99 to 102 atoms): 2,750 to 3,376 s each on 16 vCPUs (AMD EPYC).", "r²SCAN+rVV10 force constants in VASP, 4 runs (99 to 102 atoms): 496 to 1,151 s each on 16 vCPUs (AMD EPYC, Intel Xeon).", "r²SCAN+rVV10 elastic constants in VASP, 6 runs (97 to 102 atoms): 909 to 2,696 s each on 16 vCPUs (AMD EPYC, Intel Xeon).", "HSE06 levels in VASP, 4 runs (99 to 102 atoms): 145 to 274 s each on 16 vCPUs (AMD EPYC, Intel Xeon).", "r²SCAN optical spectrum in VASP, 4 runs (99 to 102 atoms): 454 to 753 s each on 16 vCPUs (AMD EPYC, Intel Xeon)."]}